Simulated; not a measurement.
{"formula": "LiAgTe", "space_group": "F-43m", "property": "spin–orbit splittings at the band edges", "method": {"name": "r²SCAN with spin–orbit coupling", "program": "dft", "known_error": "In our tests on 11 semiconductors with no atom heavier than tellurium, r²SCAN's split-off energies were typically 5% under the measured ones (in Carrier and Wei, arXiv:cond-mat/0403409), while its gaps are usually too narrow, and its spin splittings have had only one test against measurement (Sakano et al., arXiv:1205.3005)."}, "notes": ["The bands, and so the gap, were made self-consistent with spin–orbit coupling, with no atom moved.", "The remaining notes are on the crystal's structure and ground state.", "r²SCAN puts Cu's and Ag's filled d levels too high, so such a compound's gap is typically 0.6 to 1.1 eV too narrow, and can close.", "With spin–orbit coupling a gap in r²SCAN is usually too narrow, so it needn't be nearer the real one than the gap without."], "caution": "The crystal's structure or ground state is in some doubt; see the notes after the results.", "structure": {"cell": {"a": 6.508}, "sites": [["Li", "4a", 0, 0, 0], ["Ag", "4c", 0.25, 0.25, 0.25], ["Te", "4b", 0.5, 0.5, 0.5]], "relaxed_in": "r²SCAN", "starting_structure": "a calculated one from the Alexandria database"}, "values": {"r²SCAN_gap_without_the_coupling_eV": 0.79, "r²SCAN_gap_with_the_coupling_eV": 0.58, "valence_top_at": "Γ", "conduction_bottom_at": "Γ", "valence_split_off_energy_eV": 0.65, "valence_spin_splitting_meV": 0, "conduction_spin_splitting_meV": 0, "conduction_spin_splitting_coefficient_α_eV_Å": "under 0.05"}, "ground_state": {"method": "r²SCAN", "program": "dft", "energy_above_hull_meV_per_atom": 45, "magnetic_order": "none"}, "notes_on_the_results": {"notes": ["Without the coupling, the valence edge at Γ is a threefold level. With it, the edge there is fourfold, counting spins, and a twofold level lies 650 meV lower, which is the split-off energy.", "Without the coupling, the conduction edge isn't a threefold level that lies clear of the other bands, so it gets no split-off energy.", "Spins at the valence edge: the band's two branches lie within 1 meV of each other. At Γ the level is fourfold, or nearly, so no one linear coefficient describes it. In the directions that were tried, a step of 0.004 Å⁻¹ parts the two levels nearest the gap as an α of up to 0.09 eV Å would, which doesn't count.", "Spins at the conduction edge: the band's two branches lie within 1 meV of each other. Near Γ they have no splitting that is linear in k, or one with a coefficient under 0.05 eV Å.", "The remaining notes are on the crystal's structure and ground state.", "Another structure of this formula, one from OQMD in space group F-43m too but with its atoms arranged differently, lies 34 meV per atom below the crystal."]}, "run_times": {"this_property": ["r²SCAN+SOC single point with band energies (3 atoms, 6×6×6 k-mesh, with a search for the band edges over many further k-points): 10 s on 4 vCPUs (Intel Xeon)."]}}